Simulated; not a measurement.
{"title": "On bare NiO(100), TiF₄ converts the oxide: one Ni atom leaves with F ligands, and the rest of the reagent stays", "sort": "conversion", "process": "A model of a step in thermal atomic layer etching. Materials and reagents are varied systematically, so this pair needn't be a known or workable etch.", "surface": "bare NiO(100). The reacting atom is one of the top Ni atoms, chosen for its low coordination. It starts with 5 O as neighbours.", "notation": "Each energy is that of its equation's right side less the left, so it's negative where energy is released. What isn't in square brackets is a gas.", "series": [{"series": "On oxides, TiF₄ converts the oxide: a metal atom leaves with F ligands, and the rest of the reagent stays", "what_changes": "the surface", "here": "bare NiO(100)"}, {"series": "On the (100) face of a rock-salt oxide, TiF₄ converts the oxide: a metal atom leaves with F ligands, and the rest of the reagent stays", "what_changes": "the compound", "here": "NiO"}, {"series": "On bare NiO(100), a reagent converts the oxide: one Ni atom leaves with F ligands, and the rest of the reagent stays", "what_changes": "the reagent", "here": "TiF₄"}], "method": {"slab": "The slab was cut from the crystal, at r²SCAN+rVV10's lattice, as a stoichiometric and nonpolar one whose ending the learned potential PET-MAD chose. Both its sides were relaxed in r²SCAN+rVV10 before its lowest atoms were held. Its ions start in high spin, in an antiferromagnetic order. The searches for lower electronic states keep that order, and no Hubbard U is used. For this record DFT relaxed all but the 64 held atoms of the slab's 160 (Ni₈₀O₈₀), in a periodic cell of 11.75 by 12.08 Å at 76° (1.38 nm²) that is 27.5 Å high.", "dft": "Plane-wave PAW DFT in our DFT code, with a cutoff of 570 eV (around which the plane waves fade out), the Γ point alone, Gaussian smearing of 0.02 eV and a dipole correction. Each gas is one molecule in a box, at the same cutoff. Structures were converged on r²SCAN+rVV10's own forces, to 0.03 eV/Å unless a doubt says otherwise, by our optimiser, in which a learned potential only chooses the next point. Each energy is then a single point with a search for lower electronic states, magnetic ones included. The values in HSE06-D3(BJ), rev-vdW-DF2, RPBE and ωB97M-V are such single points on r²SCAN+rVV10's structures, and not those methods' own minima or saddles. RPBE has no dispersion term, so can put a state that dispersion binds, as it does a large adsorbed molecule, far too high.", "search": "Each changed surface was searched with the potential PET-MAD-S 1.6, learned from r²SCAN without spin, with D3(BJ) added, in 432 relaxations from random starts, short hot dynamics, ligands placed anew and hops of anions. That potential was shown Mg in place of Ni. The lowest forms were then annealed and ranked again by a second learned potential, for further starts. Only forms in which every ligand is whole and bonded to some metal atom or the new centre, and no other metal atom has moved by over 1.6 Å, were counted. Those counts include a deeper search, from new starts and with more moves of anions, for the surface with 1 Ti in place of its Ni atom, and 2 F adsorbed. Molecules' shapes and spins were searched with the learned potential OrbMol-v2. DFT relaxed the lowest one or few of each, and its own lowest is given. A lower form may exist."}, "known_errors": ["This sort of step hasn't been checked against measurements on surfaces.", "A search with twice the effort and another seed led DFT to a form of one of the changed surfaces over 0.1 eV lower in 11 of 46 repeated cases (by up to 1.33 eV). Those repeats were made without any deeper search. On halides, slabs with 1.5 to 2.1 times the atoms changed 12 cases' energies by 0.076 eV on average (2.1% of their mean size), and by at most 0.22. VASP, on the same structures and where it found the same total moments, changed 26 cases' energies by 0.035 eV on average (1.3% of their mean size), and by at most 0.18. A finer k-mesh changed 24 cases' energies by 0.007 eV on average (0.2% of their mean size), and by at most 0.08.", "With two or more ligands on the atom, one search alone can miss a far lower form. ", "Molecules and crystals passed our check of the changes between like cases, against measured or tabulated enthalpies, which include the vibrations that these energies lack. r²SCAN+rVV10's mean errors, with their shares of the enthalpies' mean size, were 0.17 eV (5%) for 19 sublimations of halides, 0.10 eV (9%) for 13 gaseous dimers and adducts, 0.31 eV (33%) for 9 gas reactions that each exchange two to four F for Cl (half of it from InF₃ alone) and 0.33 eV (35%) for 4 reactions that form gaseous acetylacetonates. In the first two groups its values mostly lie above the enthalpies. On r²SCAN+rVV10's structures the four shares were 4, 8, 50 and 52% in HSE06-D3(BJ); 11, 10, 39 and 46% in rev-vdW-DF2; 43, 42, 41 and 53% in RPBE; 4, 5, 35 and 24% in ωB97M-V.", "Energies are electronic ones, extrapolated to no smearing, with no zero-point, thermal or entropy terms and no spin–orbit coupling. They hold for this slab and coverage, and the slab's size wasn't varied for this case.", "These are differences between minima. No barrier was calculated, nor any decomposition of the ligands, and each gas is the one written molecule, though some would condense or form larger ones.", "A conversion counts from the free reagent and the bare surface, so it includes the binding of all that stays. The merely adsorbed reagent may lie far lower, so a negative value doesn't show that the oxide is etched."], "values": [{"quantity": "energy of the conversion", "definition": "[the starting surface] + TiF₄ → [the surface with 1 Ti in place of its Ni atom, and 2 F adsorbed] + NiF₂", "eV": {"r²SCAN+rVV10": 1.85, "HSE06-D3(BJ)": 1.54, "rev-vdW-DF2": 1.69, "RPBE": 1.89, "ωB97M-V": 1.73}, "agreement": "The 4 methods with dispersion agree on the sign, and span 0.31 eV, or 17% of r²SCAN+rVV10's value. RPBE, without dispersion, has the same sign as r²SCAN+rVV10."}], "notes": ["HSE06-D3(BJ)'s values are less sure, since the program warned of the starting surface and the surface with 1 Ti in place of its Ni atom, and 2 F adsorbed (dispersion reference change).", "D3's coefficients for Ni switch near these structures, by a step of about 0.07 eV for each such atom, so HSE06-D3(BJ)'s values, and any that build on them, are less sure."], "states": {"about": "All of these are r²SCAN+rVV10's, unless a key names another method. An atom's number is its place in the cell, and a bonded neighbour is any atom within about 1.3 times the sum of the covalent radii. Atoms' moments are Hirshfeld's. A slab's gap and edges are those of the whole thin slab at its k-points, surface states and underside included, so they aren't the material's own. Where a molecule has no bound empty level, its LUMO is a state of its box. The dipole is the whole cell's, and is positive where its positive end is on top. Numbers differ from state to state. Positions are those of the reacting atom, its ligands and their bonded neighbours, or of the atoms around a vacancy, with the vacuum along +z.", "each": [{"state": "the starting surface", "formula": "Ni₈₀O₈₀", "bonded_neighbours_Å": {"Ni76": "O123 2.05, O131 2.07, O142 2.07, O139 2.08, O138 2.08"}, "bonds_that_tie_it_to_the_surface_Å": {"Ni76": [2.05, 2.07, 2.07, 2.08, 2.08]}, "bader_charges_e": {"Ni76": 1.24}, "moments_muB": {"cell": 0.0, "Ni76": -1.6, "sizes on the other Ni": "1.55 to 1.60"}, "gap_eV": {"r²SCAN+rVV10": 1.92, "HSE06-D3(BJ)": 3.71}, "band_edges_from_the_vacuum_eV": {"r²SCAN+rVV10": {"highest_filled": -4.81, "lowest_empty": -2.89}, "HSE06-D3(BJ)": {"highest_filled": -5.58, "lowest_empty": -1.87}}, "dipole_e_Å": 0.0, "positions_Å": "Ni76 4.41 7.27 14.25; O123 4.41 7.30 12.20; O131 2.94 5.81 14.26; O138 2.94 8.74 14.26; O139 5.88 8.74 14.26; O142 5.88 5.81 14.26"}, {"state": "TiF₄", "formula": "TiF₄", "bonded_neighbours_Å": {"Ti1": "F4 1.75, F5 1.75, F3 1.75, F2 1.75"}, "bader_charges_e": {"Ti1": 2.42, "F5": -0.61}}, {"state": "the surface with 1 Ti in place of its Ni atom, and 2 F adsorbed", "formula": "Ni₇₉TiO₈₀F₂", "other_starts_relaxed_by_dft_lie_higher_by_eV": [0.0, 0.02, 0.17, 0.17], "bonded_neighbours_Å": {"Ti160": "F161 1.77, O130 1.93, O141 2.00, O137 2.01, O138 2.04, O122 2.25"}, "bonds_that_tie_it_to_the_surface_Å": {"Ti160": [1.93, 2.0, 2.01, 2.04, 2.25]}, "ligands'_bonds_to_metal_atoms_Å": ["F: F161–Ti160 1.77", "F: F162–Ni53 1.83"], "bader_charges_e": {"Ti160": 2.35, "F161": -0.63, "F162": -0.76, "sum over the ligands": -1.39}, "moments_muB": {"cell": 2.0, "Ti160": 0.05, "sizes on the other Ni": "1.55 to 1.63"}, "gap_eV": {"r²SCAN+rVV10": 1.5, "HSE06-D3(BJ)": 3.58}, "band_edges_from_the_vacuum_eV": {"r²SCAN+rVV10": {"highest_filled": -5.56, "lowest_empty": -4.07}, "HSE06-D3(BJ)": {"highest_filled": -6.75, "lowest_empty": -3.17}}, "dipole_e_Å": -0.87, "positions_Å": "Ni53 1.44 4.31 14.43; O122 4.42 7.30 12.24; O130 3.05 5.93 14.23; O137 3.00 8.70 14.26; O138 5.84 8.71 14.24; O141 5.82 5.88 14.26; Ti160 4.40 7.28 14.49; F161 4.46 7.33 16.26; F162 1.52 4.39 16.26"}, {"state": "NiF₂", "formula": "NiF₂", "bonded_neighbours_Å": {"Ni1": "F3 1.70, F2 1.70"}, "bader_charges_e": {"Ni1": 1.26, "F2": -0.63, "F3": -0.63}, "moments_muB": {"molecule": 2.0, "Ni1": 1.64, "F2": 0.18, "F3": 0.18}, "homo_lumo_gap_eV": {"r²SCAN+rVV10": 2.19, "HSE06-D3(BJ)": 4.75}, "positions_Å": "Ni1 8.01 8.00 8.00; F2 9.34 8.30 9.00; F3 6.67 7.70 7.00"}]}, "run_times": ["r²SCAN+rVV10 relaxation in our DFT code, with the learned potential PET-MAD choosing the steps, 6 runs (160 to 162 atoms): 346 to 1,456 s each on 16 vCPUs (AMD EPYC, Intel Xeon).", "r²SCAN+rVV10 single point in our DFT code, with a search for lower electronic states, 6 runs (160 to 162 atoms): 182 to 840 s each on 16 vCPUs (AMD EPYC, Intel Xeon).", "search for low forms with the learned potential PET-MAD and D3(BJ), 4 runs (161 to 162 atoms): 1,898 to 3,890 s each on 16 vCPUs (AMD EPYC, Intel Xeon).", "search for low forms with the learned potential PET-MAD and D3(BJ) (160 atoms): 2,071 s on 32 vCPUs (AMD EPYC).", "rev-vdW-DF2 single point in our DFT code, with a search for lower electronic states, 2 runs (160 to 162 atoms): 80 to 158 s each on 16 vCPUs (AMD EPYC, Intel Xeon 6975P-C).", "RPBE single point in our DFT code, with a search for lower electronic states, 2 runs (160 to 162 atoms): 66 to 112 s each on 16 vCPUs (AMD EPYC, Intel Xeon).", "HSE06-D3(BJ) single point in our DFT code, with a search for lower electronic states (160 atoms): 31 s on one H200.", "ωB97M-V single point in our DFT code, with a search for lower electronic states (160 atoms): 80 s on one H200.", "search for a molecule's low forms with the learned potential OrbMol-v2, 2 runs (3 to 5 atoms): 13 to 18 s each on 8 vCPUs (AMD EPYC, Intel Xeon).", "r²SCAN+rVV10 relaxation of a molecule in our DFT code, with the learned potential OrbMol-v2 choosing the steps, 2 runs (3 to 5 atoms): 35 to 111 s each on 16 vCPUs (AMD EPYC).", "r²SCAN+rVV10 single point of a molecule in our DFT code, with a search for lower electronic states, 2 runs (3 to 5 atoms): 60 to 92 s each on 8 vCPUs (AMD EPYC).", "rev-vdW-DF2 single point of a molecule in our DFT code, with a search for lower electronic states, 2 runs (3 to 5 atoms): 30 to 32 s each on 8 vCPUs (AMD EPYC).", "RPBE single point of a molecule in our DFT code, with a search for lower electronic states, 2 runs (3 to 5 atoms): 19 to 20 s each on 8 vCPUs (AMD EPYC).", "HSE06-D3(BJ) single point of a molecule in our DFT code, with a search for lower electronic states, 2 runs (3 to 5 atoms): 11 to 16 s each on one H200.", "ωB97M-V single point of a molecule in our DFT code, with a search for lower electronic states, 2 runs (3 to 5 atoms): 10 to 18 s each on one H200.", "anneals by molecular dynamics, and relaxations with a learned potential, and not DFT (162 atoms): 89 s on one shared H100.", "HSE06-D3(BJ) single point in our DFT code, with a search for lower electronic states (162 atoms): 36 s on one H100.", "ωB97M-V single point in our DFT code, with a search for lower electronic states (162 atoms): 94 s on one H100."]}